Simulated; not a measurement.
{"formula": "Pt8Ga2Sb", "space_group": "C2/m", "property": "Mössbauer parameters", "of": {"nucleus": "121Sb"}, "method": {"name": "r²SCAN", "program": "dft", "known_error": "In our tests its isomer shifts missed 16 measured ones by 0.5 mm/s on average, and its quadrupole couplings missed 83 measured ones of various elements, three of them Sb's, by 10% in the median."}, "notes": ["The parameters are for atoms at rest. Velocities are for the γ ray of 37.13 keV. The coupling is eQVzz, for the ground level's tabulated quadrupole moment Q of −543 mb (Stone, IAEA, INDC(NDS)-0833, 2021).", "The isomer shift is against InSb, from the density at the nucleus by a straight line that is fitted to the measured shifts of 16 sites. In our tests that line put InSb itself at +0.47 mm/s, and not at zero. How well it ranks similar crystals hasn't been tested.", "Spin–orbit coupling is left out, which can move the gradients at and beside Pt and Sb. In our tests it moved some heavy elements' by next to nothing, and Bi's in Bi₂Se₃ by over half.", "Where the asymmetry is near 1, the signs and Vzz's axis say little."], "structure": {"cell": {"a": 14.169, "b": 3.85, "c": 6.637, "beta": 104.04}, "sites": [["Pt", "4i", 0.0989, 0, 0.5021], ["Pt", "4i", 0.1752, 0, 0.9521], ["Pt", "4i", 0.3258, 0, 0.7203], ["Pt", "4i", 0.4747, 0, 0.2634], ["Ga", "4i", 0.2951, 0, 0.3154], ["Sb", "2a", 0, 0, 0]], "relaxed_in": "r²SCAN", "starting_structure": "a calculated one from the Alexandria database"}, "values": {"sites": {"Sb": {"isomer_shift_mm_per_s": 1.18, "quadrupole_coupling_mm_per_s": -8.41, "Vzz_1e21_V_per_m2": 19.2, "asymmetry": 0.84, "Vzz_axis": "at 70° to its shortest bond (to Pt)"}}}, "ground_state": {"method": "r²SCAN", "program": "dft", "energy_above_hull_meV_per_atom": 85, "magnetic_order": "none"}, "notes_on_the_results": {"notes": ["By Löwdin's projections, Sb's valence shell holds 1.61 s and 3.16 p electrons, of which the p orbital along the axis of Vzz holds 1.00 electrons, and the two across it 1.08 each on average. These counts move charge from anions to cations, so they compare only between sites with like neighbours, and to about 0.03 electron. In our tests an imbalance of under 0.2 electron followed the gradient poorly. In a few test crystals an s electron was worth about −19 mm/s of shift, and a p electron +1."]}, "run_times": {"this_property": ["r²SCAN single point with electric field gradients, 2 runs (11 atoms): 11 s (600 k-points) and 51 s (1,152 k-points) on 16 vCPUs.", "r²SCAN single point (11 atoms, 600 k-points): 49 s on 16 vCPUs (Intel Xeon).", "Together these used 30 vCPU-minutes."]}}